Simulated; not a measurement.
{"formula": "Mg5Zn3", "space_group": "Cmmm", "property": "Bader charges", "method": {"name": "r²SCAN, with Bader's analysis of the density", "program": "our DFT code", "known_error": "In our tests on over 100 crystals, our DFT code's and VASP's mean charges of an element differed by 0.01 e in the median, and by about 0.3 e at most, in perchlorates, where our DFT code's match a calculation with all the electrons."}, "notes": ["Sites are numbered by element in the order of the structure's list, and are given only where an element's atoms differ by 0.05 e or more.", "A Bader charge is not an oxidation state: in a salt it's usually smaller, and in an alloy it also counts how the atoms share the space.", "Our own script averages the atoms' charges, and gives any maximum of the density on a bond between two like atoms of a non-metal or metalloid to those atoms.", "Electrons between the atoms, as in an electride, count as an atom's unless the density has a maximum there."], "caution": "The crystal's structure or ground state is in some doubt; see the notes after the results.", "values": {"mean_charges_e": {"Mg": 1.39, "Zn": -2.32}, "charges_of_unlike_sites_e": {"Mg1": 1.11, "Mg2": 1.46, "Mg3": 1.47, "Zn1": -2.18, "Zn2": -2.39}, "mean_basin_volumes_Å3": {"Mg": 7.8, "Zn": 36.6}}, "structure": {"cell": {"a": 7.252, "b": 9.132, "c": 4.501}, "sites": [["Mg", "2a", 0, 0, 0], ["Mg", "4e", 0.25, 0.25, 0], ["Mg", "4h", 0.283, 0, 0.5], ["Zn", "2b", 0.5, 0, 0], ["Zn", "4j", 0, 0.225, 0.5]], "relaxed_in": "r²SCAN", "starting_structure": "a calculated one from the Alexandria database"}, "ground_state": {"method": "r²SCAN", "program": "our DFT code", "energy_above_hull_meV_per_atom": 58, "magnetic_order": "none"}, "notes_on_the_results": {"notes": ["The remaining notes are on the crystal's structure and ground state.", "Another structure of this formula, one built by analogy with a form of Mg₅Hg₃, in space group P6_3/mcm, lies 25 meV per atom below the crystal."]}, "run_times": {"this_property": ["Our DFT code, r²SCAN single point with Bader charges (8 atoms, 588 k-points): 39 s on 4 vCPUs (Intel Xeon)."]}}